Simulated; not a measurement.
{"formula": "CsNpTe2Cl", "space_group": "P2_1/m", "property": "relaxed structure and formation energy", "method": {"name": "r²SCAN+rVV10", "program": "dft", "known_error": "On compounds of Pa to Cm in our tests, with or without rVV10, it missed over 50 measured formation enthalpies by 0.07 to 0.08 eV per atom and 147 volumes by 2.2% on average."}, "notes": ["A learned potential took the relaxation's first steps, and DFT finished it. No distortion of lower symmetry was looked for, except any that an order of spins or orbitals brings, so the crystal may be unstable against one.", "The values with spin–orbit coupling rest on a further run, with no atom moved and the spins started along c. All the others leave it out. With Pa to Cm we haven't tested the coupling's effect on the formation energy against measurement, and it can differ much between functionals and between programs.", "The hull is built from a list of measured and predicted phases of these elements, in the same method. Most of those were relaxed by a learned potential and then loosely by DFT, which in a few left the potential's cell as it was.", "In our tests the cohesive energies of Th to Cm missed by up to 1 eV per atom.", "A label such as Te1 counts that element's sites, in the structure's order.", "The formation energy is relative to bcc Cs, α-Np, trigonal Te and Cl₂ molecules.", "Our list of phases has no other structure of this formula, so none was compared.", "A partly filled 5f shell has several states in r²SCAN, and a calculation can end in one that is up to 0.1 eV per atom above the lowest, with another gap and another ranking of the magnetic orders.", "The moments on neptunium are the spins alone, without the orbital moment, which opposes the spin and is usually as large or larger. The real moments on neptunium, and their order, may be quite different, or they may vanish.", "Neptunium has no stable isotope, so this crystal is radioactive.", "With spin–orbit coupling a gap in r²SCAN+rVV10 is usually too narrow, so it needn't be nearer the real one than the gap without.", "r²SCAN+rVV10 can choose the wrong magnetic order, or give one to a crystal that really has none."], "caution": "Some of these results are doubtful; see the notes after them.", "values": {"formation_energy_eV_per_atom": -1.542, "energy_above_hull_meV_per_atom": 116, "cohesive_energy_eV_per_atom": 3.95, "band_gap_eV": 0.8, "gap_is_direct": false, "least_direct_gap_eV": 0.85, "density_g_per_cm3": 5.61, "volume_Å3_per_atom": 39.11, "magnetic_order": "antiferromagnetic", "kind_of_order_is_decided_in_this_method": true, "net_moment_μB_per_formula_unit": 0.0, "formation_energy_with_spin_orbit_eV_per_atom": -1.535, "band_gap_with_spin_orbit_eV": 0.66, "dimensions_of_bonding": 3, "is_polar": false, "nearest_neighbours_Å": {"Np–Cl": 2.59, "Np–Te": 3.0, "Cs–Cl": 3.37}, "neighbours": {"Cs": "3 Cl (2 at 3.37 and 1 at 3.97 Å, the nearest two 84° apart), 6 Te (5 at 3.84 to 4.01 and 1 at 4.61 Å) and 2 Cs at 4.50 Å", "Np": "1 Cl at 2.59 Å and 5 Te (2 at 3.00, 2 at 3.10 and 1 at 3.15 Å) [NpClTe₅ octahedron, angles 85 to 97°]", "Te1": "2 Np at 3.00 Å (97° apart) and 3 Cs (1 at 3.84 and 2 at 3.94 Å)", "Te2": "3 Np (2 at 3.10 and 1 at 3.15 Å) and 3 Cs (2 at 4.01 and 1 at 4.61 Å)", "Cl": "1 Np at 2.59 Å and 3 Cs (2 at 3.37 and 1 at 3.97 Å)"}, "lowest_mixture_of_other_formulas": [{"formula": "NpTe2", "space_group": "Immm", "share_of_atoms": 0.6, "formation_energy_eV_per_atom": -1.203, "structure_is_by_analogy": true}, {"formula": "CsCl", "space_group": "Pm-3m", "share_of_atoms": 0.4, "formation_energy_eV_per_atom": -2.341, "structure_is_from": "the Materials Project"}], "energy_above_that_mixture_meV_per_atom": 116}, "structure": {"cell": {"a": 9.508, "b": 4.497, "c": 9.644, "beta": 108.45}, "sites": [["Cs", "2e", 0.175, 0.25, 0.2931], ["Np", "2e", 0.3508, 0.25, 0.8079], ["Te", "2e", 0.5978, 0.25, 0.377], ["Te", "2e", 0.6915, 0.25, 0.9868], ["Cl", "2e", 0.0703, 0.25, 0.6606]], "relaxed_in": "r²SCAN+rVV10", "before_relaxation": {"source": "a calculated one from the Alexandria database", "space_group": "P2_1/m", "cell": {"a": 9.768, "b": 4.502, "c": 10.167, "beta": 104.97}, "sites": [["Cs", "2e", 0.2173, 0.25, 0.3203], ["Np", "2e", 0.3386, 0.25, 0.8352], ["Te", "2e", 0.6306, 0.25, 0.3535], ["Te", "2e", 0.6637, 0.25, 0.9574], ["Cl", "2e", 0.0623, 0.25, 0.7558]]}}, "notes_on_the_results": {"notes": ["The crystal's relaxation moved far from the starting structure.", "Through its 5 Te and 1 Cl, Np shares edges with 4 Np. That count leaves out Cs.", "Its gap is called direct or indirect in the zone of the magnetic cell, which is twice as large as the crystal's primitive cell and folds its bands. r²SCAN puts the filled 5f levels of neptunium too high and the empty ones too low, so the real gap may be much wider than r²SCAN's.", "Spin–orbit coupling changes the gap by at most a third, and on average narrows the direct gaps by under a third of the least one, so the bands are taken not to be inverted by it."]}, "run_times": {"relaxation_and_ground_state": ["The learned potential PET-OMat, first guess at the structure, which DFT may not use (10 atoms): 9 s on 4 vCPUs (Intel Xeon).", "r²SCAN+rVV10 single point (10 atoms, 30 k-points, spin-polarised): 5.1 min on 4 vCPUs (Intel Xeon).", "r²SCAN+rVV10 single point, 19 runs (spin-polarised, light settings): from 36 s (10 atoms, 120 k-points) to 14 min (20 atoms, 64 k-points) on 16 vCPUs, summing to 77 min.", "r²SCAN+rVV10 relaxation, 5 runs (spin-polarised): from 2.8 min (10 atoms, 240 k-points, 4 steps) to 25 min (20 atoms, 24 k-points, 13 steps) on 16 vCPUs, summing to 68 min.", "r²SCAN+rVV10 single point with band energies, 3 runs (20 atoms, 64 k-points, spin-polarised): from 16 min (bands at 73 k-points) to 19 min (bands at 104 k-points) on 32 vCPUs (Intel Xeon), summing to 51 min.", "r²SCAN+rVV10 single point with band energies (20 atoms, 3×3×3 k-mesh, bands at 14 k-points, spin-polarised): 10 min on 16 vCPUs (AMD EPYC).", "r²SCAN+rVV10+SOC single point with band energies, 2 runs (20 atoms, 3×3×3 k-mesh): 2.1 h (bands at 14 k-points) and 3.1 h (with a search for the band edges over many further k-points) on 16 vCPUs (Intel Xeon).", "Together these used 152 vCPU-hours."]}}